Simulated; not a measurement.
{"formula": "Ag3Au12Sn", "space_group": "P4/mmm", "property": "Mössbauer parameters", "of": {"nucleus": "119Sn"}, "method": {"name": "r²SCAN", "program": "dft", "known_error": "In our tests its isomer shifts missed 27 measured ones by 0.12 mm/s on average, and its splittings were typically a quarter off, and too large for tin(II)."}, "notes": ["The parameters are for atoms at rest. Velocities are for the γ ray of 23.87 keV. The splitting has the sign of eQVzz, for the excited level's tabulated quadrupole moment Q of −132 mb (Stone, IAEA, INDC(NDS)-0833, 2021).", "The isomer shift is against CaSnO₃ or SnO₂, from the density at the nucleus by a straight line that is fitted to the measured shifts of 27 sites. How well it ranks similar crystals hasn't been tested.", "Spin–orbit coupling is left out, which can move the gradients at and beside Au and Sn. In our tests it moved some heavy elements' by next to nothing, and Bi's in Bi₂Se₃ by over half."], "structure": {"cell": {"a": 4.151, "c": 16.537}, "sites": [["Ag", "1a", 0, 0, 0], ["Ag", "2g", 0, 0, 0.2448], ["Au", "1c", 0.5, 0.5, 0], ["Au", "1d", 0.5, 0.5, 0.5], ["Au", "2h", 0.5, 0.5, 0.245], ["Au", "4i", 0, 0.5, 0.1223], ["Au", "4i", 0, 0.5, 0.3687], ["Sn", "1b", 0, 0, 0.5]], "relaxed_in": "r²SCAN", "starting_structure": "a calculated one from the Alexandria database"}, "values": {"sites": {"Sn": {"isomer_shift_mm_per_s": 2.23, "quadrupole_splitting_mm_per_s": -0.21, "Vzz_1e21_V_per_m2": 2.51, "asymmetry": 0, "Vzz_axis": "along c"}}}, "ground_state": {"method": "r²SCAN", "program": "dft", "energy_above_hull_meV_per_atom": 28, "magnetic_order": "none"}, "notes_on_the_results": {"notes": ["At Sn, a coarser mesh of k-points changes the quadrupole splitting by 0.02 mm/s.", "By Löwdin's projections, Sn's valence shell holds 1.71 s and 2.91 p electrons, of which the p orbital along the axis of Vzz holds 0.98 electrons, and the two across it 0.96 each on average. These counts move charge from anions to cations, so they compare only between sites with like neighbours, and to about 0.03 electron. In our tests an imbalance of under 0.2 electron followed the gradient poorly. In a few test crystals an s electron was worth about +3.6 mm/s of shift, and a p electron −0.4."]}, "run_times": {"this_property": ["r²SCAN single point with electric field gradients (16 atoms, 676 k-points): 34 s on 16 vCPUs (Intel Xeon).", "r²SCAN single point with electric field gradients (16 atoms, 288 k-points): 65 s on 4 vCPUs (Intel Xeon).", "r²SCAN single point (16 atoms, 768 k-points): 53 s on 16 vCPUs (Intel Xeon).", "Together these used 28 vCPU-minutes."]}}